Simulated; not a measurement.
{"formula": "C7H6N4Zn", "space_group": "C2/c", "property": "lattice thermal conductivity", "of": {"temperature_K": 300}, "method": {"name": "the phonons' Boltzmann equation with three-phonon, four-phonon and isotope scattering, and wave-like tunnelling between branches, on forces from r²SCAN+rVV10", "program": "The DFT code, phono3py 4.13 and FourPhonon 1.3, with our own scripts for the force constants", "known_error": "In our tests near 300 K, some in PBEsol, crystals that were too anharmonic for this method or had imaginary modes came out at 0.3 to 4 times the measured value."}, "notes": ["An element's sites are numbered in the order in which the structure lists them.", "Wavevectors q are in the reciprocal axes of the conventional cell. After ≡ comes the shortest equivalent one.", "The remaining notes are on the crystal's structure and ground state.", "The gap in r²SCAN+rVV10 is typically 20 to 30% too narrow, by our tests."], "caution": "Some of these results are doubtful; see the notes after them.", "structure": {"cell": {"a": 9.575, "b": 14.187, "c": 7.054, "beta": 118.6}, "sites": [["Zn", "4e", 0, 0.0217, 0.25], ["C", "4e", 0, 0.7179, 0.25], ["C", "8f", 0.1469, 0.3407, 0.8223], ["C", "8f", 0.2166, 0.4009, 0.9999], ["C", "8f", 0.2445, 0.3495, 0.7278], ["N", "8f", 0.1353, 0.0904, 0.1579], ["N", "8f", 0.1538, 0.0582, 0.9901], ["H", "8f", 0.0128, 0.2358, 0.8813], ["H", "8f", 0.1804, 0.4171, 0.12], ["H", "8f", 0.2337, 0.317, 0.5827]], "relaxed_in": "r²SCAN+rVV10", "starting_structure": "a measured one from the Crystallography Open Database"}, "values": {"conductivity_W_per_m_K": null}, "ground_state": {"method": "r²SCAN+rVV10", "program": "dft", "energy_above_hull_meV_per_atom": 208, "magnetic_order": "none"}, "notes_on_the_results": {"notes": ["The conductivity isn't settled, since the calculation gives its phonons a mean width of 19.1% of their frequencies, counting none as over 100%, which is too wide for the method, whose limit is 8%. That width may be the method's error, since the crystal has stiff bonds, with phonons up to 3212 cm⁻¹, and where such bonds swing, as in a molecular ion, this method can overstate four-phonon scattering. Without four-phonon scattering, whose calculated rates are unsure once they are so high, the mean width would be 1.6%. The fitted force constants give no imaginary phonon.", "Much of the heat would pass by tunnelling between modes, which this method overestimates in a crystal of weakly bound layers, chains or molecules. The solution itself came to 1.96 W/(m K), as a mean over directions. That and the figures below may be far off, and count as no values. In our tests, crystals that were too anharmonic mostly came out at 0.4 to 0.9 times their measured conductivities, but CuI at 4 times. The force constants were fitted to the forces in 70 randomly displaced supercells, with Born charges found by perturbation theory with r²SCAN.", "By direction, the solution came to 2.48 W/(m K) along a, 1.04 along b and 3.02 along c, and its principal values are 1.04, 1.67 and 3.18. The lowest lies along b. The lowest isn't settled, since much of it is tunnelling between modes, which this method overestimates across weakly bound layers or chains.", "The heat capacity is 1.35 MJ/(m³ K). In displacements as large as classical thermal motion's, the cubic forces are 11% of the harmonic ones. The strongest bonds set that figure, which says little of a loosely held atom. Over all the modes, most of which carry little heat, the phonons' widths are on average 19.1% of their frequencies, and would be 1.6% without four-phonon scattering. Four-phonon collisions make 46% of the scattering of those that carry the heat.", "Half of the heat is carried by phonons below 54 cm⁻¹, and nine tenths below 256, in a spectrum that reaches 3212 and whose widest gap runs from 1583 to 3024. Half is carried by free paths of over 4.0 nm, in modes that hold 2.3% of the heat capacity. Half is carried by phonons that are faster than 2.2 km/s, and half by those that live longer than 1.5 ps. These medians follow whichever modes still carry the heat, so more scattering can raise them.", "By frequency, in steps of 50 cm⁻¹ from zero, the shares of the heat are 48, 13, 7, 13, 8 and 6%, with 5% above 300. By branch, counted from the lowest at each wavevector, the first 6 carry 17, 19, 14, 9, 1 and 0%, and the other 102 together 39%.", "These are the 8 modes with the largest shares of the heat on this mesh of 150 wavevectors, each with its number of equivalent wavevectors, its frequency, speed and lifetime, and their joint share: branch 2 at q = (1/5, 0, −1/5), ×2, 23 cm⁻¹, 2.7 km/s, 13 ps, 4.2%; branch 2 at q = (0, 0, 1/5), ×2, 28 cm⁻¹, 2.7 km/s, 11 ps, 3.6%; branch 1 at q = (1/5, 1/3, 0), ×4, 18 cm⁻¹, 1.8 km/s, 17 ps, 3.5%; branch 3 at q = (1/5, 1/3, 0), ×4, 47 cm⁻¹, 3.2 km/s, 4.4 ps, 3.0%; branch 3 at q = (0, 0, 1/5), ×2, 37 cm⁻¹, 3.1 km/s, 5.7 ps, 2.5%; branch 1 at q = (0, 1/3, 0), ×2, 11 cm⁻¹, 1.6 km/s, 26 ps, 2.4%; branch 3 at q = (1/5, 0, 0), ×2, 43 cm⁻¹, 4.6 km/s, 2.8 ps, 2.2%; branch 2 at q = (1/5, 0, 0), ×2, 17 cm⁻¹, 2.4 km/s, 8.9 ps, 1.9%. The modes nearest Γ also stand for the longer waves that the mesh misses, so their shares, and those of the lowest frequencies, depend on the mesh. The four-phonon rates are sampled at random, so the lifetime and share of a mode that is scattered mostly that way can be far off.", "It would be 69% higher without four-phonon scattering, the same with one isotope of each element, and 1% lower by relaxation times, which treat every collision as resisting the flow. Tunnelling between modes gives 69% of it, or 1.4 W/(m K), which is left out of the shares of the heat above. Our own correction for the longest sound waves, which phono3py's mesh samples poorly, gives 4% of the conductivity. In grains of 100 nm, whose walls scatter every phonon, it is 1.90 W/(m K), or 97% as much. That includes 1.4 W/(m K) of tunnelling, which was calculated again with the walls' scattering added to the modes' widths. Of the heat in those grains, tunnelling aside, half is carried below 68 cm⁻¹ and nine tenths below 260, and the lowest three branches carry 47%. Tunnelling isn't calculated again for the mean values without four-phonon scattering and with one isotope of each element, but is held at 1.4 W/(m K).", "By the fitted force constants, the lowest optical mode at Γ is 46 cm⁻¹, with 64% of its kinetic energy on C (18% on C1 and 17% on C2), 13% on Zn, 13% on N and 10% on H; and the lowest mode of the waves that double the cell, at the zone-boundary point q = (1, 0, 0) ≡ (0, 1, 0), is 25 cm⁻¹, moving the atoms mostly along a, with 39% of its kinetic energy on C (11% on C3 and 11% on C4), 32% on Zn and 26% on N (13% on N1 and 13% on N2). Under 40 cm⁻¹ the fit can be off by tens of cm⁻¹, and can hide a weak instability. A mode can be low because its atoms are heavy, so these shares needn't show which atom is held most loosely.", "At 300 K its phonons are strongly damped. Heat then also shifts their frequencies, which is left out, and can change the value by a third or more. The widths and the four-phonon share may be too high, and the conductivity too low, since the crystal has stiff bonds, with phonons up to 3212 cm⁻¹, and where such bonds swing, as in a molecular ion, this method can overstate four-phonon scattering. Hydrogen's zero-point motion is large, and its effect on the force constants is left out. In our test, r²SCAN gave LiH 1.5 times its measured conductivity, and NaH 3 times a pressed pellet's.", "In its harmonic spectrum, by frozen waves, a mode at Γ or on the zone's boundary is too soft, beside the calculation's noise, to be sure of its frequency or that it's real."]}, "run_times": {"this_property": ["Drawing of randomly displaced supercells: 5 s on 4 vCPUs (Intel Xeon).", "r²SCAN+rVV10 single point, 74 runs: from 7 s (108 atoms, 2 k-points) to 46 s (180 atoms, 4 k-points) on 16 vCPUs (Intel Xeon), summing to 25 min.", "r²SCAN DFPT permittivity and Born charges with their ground state (36 atoms, 24 k-points, further k-points of its own for the field's response): 27 s on 16 vCPUs (Intel Xeon).", "phono3py and FourPhonon, phonon Boltzmann transport with three-phonon scattering and randomly sampled four-phonon processes, after a fit of force constants to given forces (36 atoms, 150 three-phonon q-points): 11 min on 16 vCPUs (AMD EPYC).", "Together these used 9.6 vCPU-hours."]}}